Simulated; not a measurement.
{"formula": "Sb2OSe2", "space_group": "C2/m", "property": "one free layer's structure and bands, and the energy to peel it off the crystal", "method": {"name": "r²SCAN+rVV10, with HSE06 for the gap that is marked so", "program": "dft", "known_error": "In our tests its exfoliation energies lay within the wide scatter of measurements for three crystals and 35% under the one measurement for a fourth, the gaps of 11 monolayers were on average a fifth narrower than tunnelling spectra give on a substrate (which itself narrows them), and the ionisation energies of three dichalcogenides were within 0.15 eV of the usual values on a substrate, so that with the narrow gaps their affinities came out 0.4 to 0.6 eV too large, while wide-gap BN's ionisation energy was 1.5 eV too small. Those tests were all without HSE06."}, "notes": ["X lies along the layer's a, and Y along its b.", "Here k is in the reciprocal vectors of the layer's cell.", "The layer's other figures leave out spin–orbit coupling.", "The shortest contact between the crystal's layers is Se–Se.", "The layer was relaxed with about 14 Å of vacuum between its images, keeping its symmetry, and wasn't tested for distortions or unstable vibrations. Its cell is converged to about 0.3% by its stress, with any steps made between relaxations in fixed cells.", "The space group and the ground state are the bulk crystal's, as are the sizes of the errors in the later notes, though their warnings about the method hold for the layer too.", "The remaining notes are on the crystal's structure and ground state.", "Without spin–orbit coupling, a narrow gap in r²SCAN+rVV10 of a compound of Sb, Te, Hg or Tl can be too wide as well as too narrow."], "caution": "Some of these results are doubtful; see the notes after them.", "values": {"exfoliation_energy_meV_per_Å2": 25.1, "exfoliation_energy_meV_per_atom": 108, "layer_band_gap_eV": 1.79, "layer_gap_is_direct": false, "layer_least_direct_gap_eV": 1.89, "layer_valence_top_at": "a point near k = (0.14, 0.5)", "layer_conduction_bottom_at": "Y", "layer_band_gap_hse06_eV": 2.21, "layer_band_gap_with_spin_orbit_eV": 1.7, "layer_ionisation_energy_eV": 5.27, "layer_electron_affinity_eV": 3.48, "layer_magnetic_order": "none", "layer_thickness_between_outermost_nuclei_Å": 3.48, "layer_strain_when_freed_percent": {"least": 0.0, "greatest": 0.4}, "layer_spacing_in_the_crystal_Å": 5.53, "shortest_contact_between_layers_Å": 3.55}, "structure": {"free_layer": {"layer_group_in_its_standard_setting": "p2_1/m11", "cell": {"a": 4.121, "b": 10.529, "gamma": 90.0}, "columns": ["element", "x", "y", "height_Å"], "atoms": [["Sb", 0.25, 0.088, -1.464], ["Sb", 0.25, 0.6144, -0.58], ["Sb", 0.75, 0.3856, 0.58], ["Sb", 0.75, 0.912, 1.464], ["O", 0.75, 0.564, -0.163], ["O", 0.25, 0.436, 0.163], ["Se", 0.75, 0.2721, -1.741], ["Se", 0.75, 0.8893, -1.072], ["Se", 0.25, 0.1107, 1.072], ["Se", 0.25, 0.7279, 1.741]], "relaxed_in": "r²SCAN+rVV10"}, "bulk_crystal": {"cell": {"a": 11.375, "b": 4.106, "c": 10.528, "beta": 103.53}, "sites": [["Sb", "4i", 0.1144, 0, 0.3786], ["Sb", "4i", 0.2009, 0, 0.8713], ["O", "4i", 0.2587, 0, 0.0677], ["Se", "4i", 0.3462, 0, 0.413], ["Se", "4i", 0.413, 0, 0.8119]], "relaxed_in": "r²SCAN+rVV10", "starting_structure": "a calculated one, made by putting other elements into a structure from the Materials Project or the Crystallography Open Database and relaxing it with the learned potential PET-OMat"}}, "ground_state": {"method": "r²SCAN+rVV10", "program": "dft", "energy_above_hull_meV_per_atom": 6, "magnetic_order": "none"}, "notes_on_the_results": {"notes": ["Where the edges lie is less sure than the gap, since other valleys may come close.", "In HSE06, by the DFT code, at the same positions and without spin–orbit coupling, the layer's gap is 2.21 eV, indirect by 0.14 eV. The crystal's gap in HSE06 is 1.42 eV.", "In the DFT code's r²SCAN+rVV10, the layer's gap is 1.70 eV with spin–orbit coupling and 1.79 eV without."]}, "run_times": {"this_property": ["r²SCAN+rVV10 single point, 11 runs (10 atoms): from 8 s (8 k-points, cell with vacuum) to 17 s (90 k-points) on 4 vCPUs (AMD EPYC), summing to 2.6 min.", "r²SCAN+rVV10 single point (10 atoms, 90 k-points): 9 s on 16 vCPUs (AMD EPYC).", "r²SCAN+rVV10 relaxation in a fixed cell, 4 runs (10 atoms, 18 k-points, cell with vacuum): from 10 s (5 steps) to 12 s (6 steps) on 16 vCPUs (AMD EPYC), summing to 44 s.", "r²SCAN+rVV10 single point with band energies, 6 runs (10 atoms, cell with vacuum): from 11 s (16 k-points, bands at 45 k-points) to 21 s (18 k-points, bands at 43 k-points) on 16 vCPUs (AMD EPYC), summing to 96 s.", "HSE06 single point with band energies (10 atoms, 18 k-points, bands at 2 k-points, cell with vacuum): 37 s on 32 vCPUs (AMD EPYC).", "HSE06 single point with band energies (10 atoms, 80 k-points, bands at 4 k-points): 36 s on 16 vCPUs (AMD EPYC).", "r²SCAN+rVV10+SOC single point with band energies (10 atoms, 8 k-points, bands at 11 k-points, cell with vacuum): 18 s on 16 vCPUs (AMD EPYC).", "Together these used 84 vCPU-minutes."]}}